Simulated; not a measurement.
{"material": "amorphous Sr₀.₇Al₀.₃O₀.₉₉N₀.₁₁ on Ge", "family": "amorphous insulators on silicon, germanium and other cubic channels", "design": {"channel": "Ge", "host": "Sr", "guest": "Al", "share": 0.3, "nitrogen": 0.1}, "what": "one periodic stack of amorphous Sr₀.₇Al₀.₃O₀.₉₉N₀.₁₁ and Ge(001), with two interfaces", "formula": "Al19Sr45Ge88N9O76", "method": "A stack is periodic, with two abrupt interfaces on Ge(001), and has no native oxide, interlayer, hydrogen or fixed charge. The insulator has just enough extra anions to take the electrons of the faces' cut bonds. The insulator was melted and quenched between the faces by the learned potential PET-MAD, with every mass set to 25 u, under restraints that keep the channel whole, its back bonds free of anions, the anions apart and the film unpolarised. Then r²SCAN relaxed it for up to about eight steps at one k-point, with the channel's inner planes held, and lined up the two sides by the potentials at their atoms. The insulator's edges are medians over 6 cells of the glass alone, which PET-MAD quenched and r²SCAN relaxed. They are from PBE0 with 1/ε∞ of exact exchange, in one snapshot of PET-MAD's zero-point and 300 K vibrations. The channel's edges are HSE06's at r²SCAN's lattice, with the valence edge raised as spin–orbit coupling raises r²SCAN's. The code is our DFT code, but for the channel's lattice and spin–orbit shift and the glass's ε∞, which are VASP's.", "check_against_measurements": {"summary": "This method failed its check, against internal photoemission from one group on 12 channels and photoemission from seven groups on silicon. Between channels, a change in the insulator's conduction edge over the channel's valence edge was 0.68 eV off (root mean square), where 0.5 was allowed and predicting no change gives 0.70. A change of insulator was 0.69 eV off for electrons, against 0.64, and 0.87 for holes, against 0.92. Without silica, both were about twice as far off as predicting no change. Against internal photoemission, the conduction edges of insulators other than silica lay 0.5 eV too low on silicon, on average, and 0.5 eV too high on germanium. Barriers for holes were 0.7 eV too high on average, and Al₂O₃'s and HfO₂'s on silicon 0.9 to 2.3 eV too high. Nine of the alloy channels weren't compared, SiGe among them. The channel's gap, which the barrier for electrons subtracts, is unchecked, as are the density, the permittivity and the bonds.", "properties": {}}, "caveats": ["The potential feels no long-range field, and it sets where the ions near the interface end up, and so the interface's dipole. Melting eight pairs again in r²SCAN moved their mean barriers by up to 0.7 eV, and the standard errors leave that out.", "A stack has a gap if r²SCAN gives it over 0.3 eV at its one k-point. The others are averaged in, and the mean is unsound if they are the majority.", "By our own rule, a cell is partly crystallised if its cations' strongest Bragg peak is over half a perfect crystal's. Glassy ones have 0.15 to 0.4 of it, and some lie between.", "The hybrid's gaps of these glasses can miss those of real films by about 2 eV either way. Silica's is 9.9 eV against a measured 8.9 (Afanas'ev and Stesmans, 2000)."], "this_stack": {"electron_barrier_ev": 1.818, "hole_barrier_ev": 1.6, "r2scan_gap_at_one_k_point_ev": 0.02}, "mean_of_all_stacks": {"electron_barrier_ev": 1.795, "hole_barrier_ev": 1.622, "percent_with_a_gap": 50.0}, "partly_crystallised": false, "strongest_bragg_peak_of_the_cations": 0.193, "mean_atom_of_the_channel_faces": {"bonds_to_insulator_anions": 1.75, "bonds_to_insulator_cations": 0.0, "bonds_along_the_face": 0.125, "share_with_under_four_bonds": 0.125}, "largest_force_left_ev_angstrom": 0.27, "quench_ps": 13.8, "structure_from_learned_potential": {"lattice_angstrom": [[11.361, 0.0, 0.0], [0.0, 11.361, 0.0], [0.0, 0.0, 36.716]], "sites_fractional": [["Ge", 0.9815, 0.9864, 0.3909], ["Ge", 0.2845, 0.2711, 0.3859], ["Ge", 0.0276, 0.5324, 0.388], ["Ge", 0.2387, 0.7168, 0.39], ["Ge", 0.5011, 0.0031, 0.3871], ["Ge", 0.7224, 0.2308, 0.384], ["Ge", 0.493, 0.4922, 0.3919], ["Ge", 0.768, 0.7711, 0.3864], ["Ge", 0.1311, 0.3815, 0.3501], ["Ge", 0.3823, 0.1256, 0.3455], ["Ge", 0.1296, 0.8724, 0.3519], ["Ge", 0.3761, 0.6156, 0.3477], ["Ge", 0.6186, 0.3823, 0.348], ["Ge", 0.876, 0.1253, 0.3491], ["Ge", 0.6219, 0.877, 0.3476], ["Ge", 0.8837, 0.6319, 0.3477], ["Ge", 0.0038, 0.2531, 0.3119], ["Ge", 0.2473, 0.0005, 0.3109], ["Ge", 0.0049, 0.7573, 0.3097], ["Ge", 0.2498, 0.4987, 0.3087], ["Ge", 0.5032, 0.2535, 0.3082], ["Ge", 0.7515, 0.0004, 0.3098], ["Ge", 0.4986, 0.7475, 0.3104], ["Ge", 0.753, 0.5037, 0.311], ["Ge", 0.125, 0.125, 0.2707], ["Ge", 0.375, 0.375, 0.2707], ["Ge", 0.125, 0.625, 0.2707], ["Ge", 0.375, 0.875, 0.2707], ["Ge", 0.625, 0.125, 0.2707], ["Ge", 0.875, 0.375, 0.2707], ["Ge", 0.625, 0.625, 0.2707], ["Ge", 0.875, 0.875, 0.2707], ["Ge", 0.0, 0.0, 0.2321], ["Ge", 0.25, 0.25, 0.2321], ["Ge", 0.0, 0.5, 0.2321], ["Ge", 0.25, 0.75, 0.2321], ["Ge", 0.5, 0.0, 0.2321], ["Ge", 0.75, 0.25, 0.2321], ["Ge", 0.5, 0.5, 0.2321], ["Ge", 0.75, 0.75, 0.2321], ["Ge", 0.125, 0.375, 0.1934], ["Ge", 0.375, 0.125, 0.1934], ["Ge", 0.125, 0.875, 0.1934], ["Ge", 0.375, 0.625, 0.1934], ["Ge", 0.625, 0.375, 0.1934], ["Ge", 0.875, 0.125, 0.1934], ["Ge", 0.625, 0.875, 0.1934], ["Ge", 0.875, 0.625, 0.1934], ["Ge", 0.0, 0.25, 0.1547], ["Ge", 0.25, 0.0, 0.1547], ["Ge", 0.0, 0.75, 0.1547], ["Ge", 0.25, 0.5, 0.1547], ["Ge", 0.5, 0.25, 0.1547], ["Ge", 0.75, 0.0, 0.1547], ["Ge", 0.5, 0.75, 0.1547], ["Ge", 0.75, 0.5, 0.1547], ["Ge", 0.125, 0.125, 0.116], ["Ge", 0.375, 0.375, 0.116], ["Ge", 0.125, 0.625, 0.116], ["Ge", 0.375, 0.875, 0.116], ["Ge", 0.625, 0.125, 0.116], ["Ge", 0.875, 0.375, 0.116], ["Ge", 0.625, 0.625, 0.116], ["Ge", 0.875, 0.875, 0.116], ["Ge", 0.0007, 0.9979, 0.0753], ["Ge", 0.2536, 0.2496, 0.0757], ["Ge", 0.9984, 0.5027, 0.0768], ["Ge", 0.2531, 0.748, 0.0763], ["Ge", 0.5001, 0.9977, 0.0763], ["Ge", 0.7501, 0.2535, 0.0765], ["Ge", 0.499, 0.5017, 0.0737], ["Ge", 0.7495, 0.7517, 0.0743], ["Ge", 0.1315, 0.3847, 0.0391], ["Ge", 0.3803, 0.1238, 0.0361], ["Ge", 0.1246, 0.8661, 0.0371], ["Ge", 0.3815, 0.6373, 0.0341], ["Ge", 0.6293, 0.375, 0.0342], ["Ge", 0.872, 0.1259, 0.0374], ["Ge", 0.6161, 0.8717, 0.0346], ["Ge", 0.8819, 0.6297, 0.0355], ["Ge", 0.9914, 0.2718, 0.0018], ["Ge", 0.268, 0.9731, 0.999], ["Ge", 0.0245, 0.7284, 0.9924], ["Ge", 0.2307, 0.5298, 0.9972], ["Ge", 0.5489, 0.205, 0.9975], ["Ge", 0.7073, 0.0391, 0.0009], ["Ge", 0.4825, 0.777, 0.9848], ["Ge", 0.7784, 0.4877, 0.9946], ["N", 0.0243, 0.9017, 0.5009], ["Sr", 0.4567, 0.5592, 0.7627], ["Sr", 0.8193, 0.4246, 0.4645], ["Al", 0.1036, 0.5863, 0.7454], ["Sr", 0.8107, 0.5963, 0.7413], ["O", 0.7521, 0.2648, 0.4284], ["Sr", 0.2049, 0.0104, 0.5435], ["Sr", 0.3354, 0.8352, 0.7714], ["O", 0.6128, 0.4862, 0.4743], ["O", 0.7145, 0.7255, 0.4284], ["Sr", 0.9117, 0.6139, 0.8446], ["Al", 0.2759, 0.321, 0.7565], ["O", 0.9427, 0.2531, 0.8103], ["Sr", 0.4854, 0.7249, 0.8739], ["Sr", 0.532, 0.6804, 0.4574], ["O", 0.3128, 0.8782, 0.498], ["Sr", 0.2366, 0.6515, 0.5949], ["Al", 0.0288, 0.2731, 0.5261], ["Sr", 0.5181, 0.4954, 0.9435], ["O", 0.3164, 0.782, 0.4257], ["O", 0.1613, 0.7307, 0.7456], ["O", 0.7676, 0.2542, 0.6616], ["O", 0.2623, 0.1828, 0.5893], ["Sr", 0.9498, 0.3665, 0.9166], ["N", 0.1058, 0.443, 0.8732], ["Sr", 0.1286, 0.0811, 0.6393], ["Al", 0.7719, 0.5534, 0.5803], ["O", 0.9518, 0.8043, 0.9576], ["O", 0.759, 0.0292, 0.697], ["Al", 0.678, 0.6676, 0.8136], ["Al", 0.5599, 0.3544, 0.717], ["O", 0.2701, 0.7937, 0.8749], ["Sr", 0.0813, 0.4115, 0.8076], ["Sr", 0.4103, 0.1036, 0.7208], ["Sr", 0.7424, 0.3213, 0.7843], ["O", 0.4817, 0.9926, 0.7706], ["Sr", 0.6652, 0.1045, 0.9031], ["O", 0.8661, 0.8857, 0.4053], ["O", 0.049, 0.2332, 0.9587], ["Sr", 0.6301, 0.1279, 0.4632], ["Al", 0.6564, 0.3524, 0.6421], ["O", 0.5213, 0.9745, 0.8713], ["Sr", 0.2669, 0.993, 0.4434], ["Al", 0.4092, 0.8027, 0.687], ["Sr", 0.0265, 0.1066, 0.7614], ["O", 0.3043, 0.1745, 0.8869], ["O", 0.8845, 0.2339, 0.7316], ["O", 0.5247, 0.6898, 0.8079], ["O", 0.915, 0.2041, 0.5499], ["O", 0.989, 0.9383, 0.7184], ["O", 0.6882, 0.2601, 0.5138], ["O", 0.2044, 0.2037, 0.7324], ["Al", 0.1981, 0.3231, 0.6011], ["O", 0.9095, 0.1817, 0.8847], ["O", 0.2146, 0.9608, 0.816], ["Sr", 0.8966, 0.31, 0.6057], ["O", 0.9171, 0.9647, 0.6414], ["O", 0.0209, 0.8023, 0.8417], ["N", 0.7251, 0.488, 0.6246], ["O", 0.6064, 0.2545, 0.6083], ["O", 0.3855, 0.3799, 0.4043], ["Sr", 0.3251, 0.4807, 0.6742], ["N", 0.2077, 0.4633, 0.7465], ["Sr", 0.9799, 0.0196, 0.9415], ["Al", 0.6084, 0.4034, 0.5147], ["O", 0.7089, 0.1625, 0.8344], ["Sr", 0.9434, 0.5601, 0.6461], ["Sr", 0.8157, 0.8601, 0.4746], ["O", 0.126, 0.6139, 0.5377], ["N", 0.121, 0.6358, 0.4114], ["O", 0.3039, 0.4555, 0.961], ["O", 0.1171, 0.3562, 0.5581], ["Al", 0.8622, 0.1589, 0.8395], ["O", 0.4194, 0.3353, 0.7369], ["O", 0.7139, 0.7141, 0.8585], ["O", 0.5796, 0.8764, 0.4923], ["O", 0.4638, 0.3658, 0.5281], ["Sr", 0.6357, 0.8743, 0.7319], ["O", 0.2735, 0.2822, 0.804], ["Sr", 0.9718, 0.8316, 0.5896], ["O", 0.7995, 0.781, 0.6912], ["Sr", 0.4959, 0.4876, 0.5859], ["O", 0.0674, 0.698, 0.6279], ["O", 0.9175, 0.0176, 0.8212], ["O", 0.0966, 0.1627, 0.4995], ["O", 0.0826, 0.973, 0.8821], ["Al", 0.8721, 0.9228, 0.6865], ["O", 0.0352, 0.0344, 0.4331], ["N", 0.0874, 0.3092, 0.6383], ["N", 0.1244, 0.6214, 0.9732], ["O", 0.6758, 0.5009, 0.5463], ["Al", 0.7865, 0.1435, 0.5312], ["N", 0.5411, 0.7185, 0.9444], ["O", 0.2513, 0.2003, 0.4261], ["O", 0.9269, 0.458, 0.4129], ["O", 0.1771, 0.9154, 0.5996], ["Sr", 0.9823, 0.8163, 0.7751], ["O", 0.9215, 0.5054, 0.575], ["Sr", 0.6245, 0.8301, 0.5572], ["O", 0.8381, 0.0763, 0.4882], ["O", 0.5152, 0.2382, 0.9512], ["Al", 0.7676, 0.1831, 0.7051], ["O", 0.6347, 0.4669, 0.7391], ["O", 0.4496, 0.9672, 0.5558], ["Sr", 0.1561, 0.7346, 0.4852], ["Sr", 0.3137, 0.287, 0.4848], ["Al", 0.9473, 0.9301, 0.8604], ["Al", 0.1625, 0.8719, 0.8523], ["Sr", 0.4835, 0.1804, 0.5629], ["Al", 0.9967, 0.0479, 0.4825], ["Sr", 0.1341, 0.7962, 0.6828], ["O", 0.7516, 0.5326, 0.8058], ["Sr", 0.7111, 0.0662, 0.6282], ["Sr", 0.3858, 0.8829, 0.6126], ["O", 0.8818, 0.3715, 0.9833], ["O", 0.4162, 0.5336, 0.889], ["Sr", 0.7529, 0.7769, 0.9294], ["Sr", 0.2739, 0.241, 0.9509], ["O", 0.7767, 0.7104, 0.5871], ["O", 0.4846, 0.7041, 0.5906], ["O", 0.4241, 0.0955, 0.4888], ["O", 0.7538, 0.7702, 0.7824], ["Sr", 0.1195, 0.1664, 0.8569], ["O", 0.989, 0.4077, 0.5051], ["O", 0.1984, 0.0396, 0.9611], ["Sr", 0.0515, 0.3394, 0.7037], ["O", 0.7182, 0.0412, 0.5603], ["Sr", 0.6834, 0.9309, 0.8301], ["O", 0.3294, 0.6999, 0.66], ["O", 0.7528, 0.0077, 0.956], ["Sr", 0.649, 0.6966, 0.6449], ["O", 0.631, 0.2205, 0.7254], ["Sr", 0.4045, 0.0858, 0.8259], ["O", 0.0056, 0.5573, 0.7078], ["O", 0.7446, 0.5288, 0.95], ["O", 0.312, 0.9236, 0.6954], ["O", 0.5312, 0.8719, 0.6634], ["Sr", 0.2174, 0.6052, 0.9096], ["Al", 0.4462, 0.949, 0.5078], ["Sr", 0.3422, 0.9666, 0.9122], ["N", 0.3808, 0.8937, 0.9754], ["Sr", 0.3258, 0.3733, 0.863], ["O", 0.5331, 0.3892, 0.6709], ["O", 0.2954, 0.4455, 0.6093], ["O", 0.8213, 0.9314, 0.8858], ["Al", 0.0386, 0.492, 0.5436], ["O", 0.6169, 0.1133, 0.3952], ["O", 0.9975, 0.5936, 0.7824], ["O", 0.4674, 0.7334, 0.7256]]}, "structure_after_r2scan": {"lattice_angstrom": [[11.361, 0.0, 0.0], [0.0, 11.361, 0.0], [0.0, 0.0, 36.716]], "sites_fractional": [["Ge", 0.9804, 0.9787, 0.3947], ["Ge", 0.2851, 0.2665, 0.3912], ["Ge", 0.0336, 0.5434, 0.3939], ["Ge", 0.2466, 0.7257, 0.3898], ["Ge", 0.5078, 0.0017, 0.391], ["Ge", 0.7264, 0.229, 0.3839], ["Ge", 0.4974, 0.4832, 0.3892], ["Ge", 0.7641, 0.7702, 0.3881], ["Ge", 0.13, 0.3802, 0.3534], ["Ge", 0.3818, 0.1191, 0.3474], ["Ge", 0.1279, 0.8735, 0.3523], ["Ge", 0.3768, 0.6192, 0.3473], ["Ge", 0.6246, 0.377, 0.3459], ["Ge", 0.881, 0.1218, 0.3509], ["Ge", 0.6217, 0.8784, 0.3473], ["Ge", 0.8831, 0.6301, 0.3495], ["Ge", 0.0049, 0.2529, 0.3125], ["Ge", 0.2468, 0.0003, 0.3108], ["Ge", 0.0032, 0.755, 0.3106], ["Ge", 0.2488, 0.4961, 0.3102], ["Ge", 0.4986, 0.2499, 0.3092], ["Ge", 0.7533, 0.0006, 0.3105], ["Ge", 0.5005, 0.7482, 0.3099], ["Ge", 0.7553, 0.5043, 0.3105], ["Ge", 0.125, 0.125, 0.2707], ["Ge", 0.375, 0.375, 0.2707], ["Ge", 0.125, 0.625, 0.2707], ["Ge", 0.375, 0.875, 0.2707], ["Ge", 0.625, 0.125, 0.2707], ["Ge", 0.875, 0.375, 0.2707], ["Ge", 0.625, 0.625, 0.2707], ["Ge", 0.875, 0.875, 0.2707], ["Ge", 0.0, 0.0, 0.2321], ["Ge", 0.25, 0.25, 0.2321], ["Ge", 0.0, 0.5, 0.2321], ["Ge", 0.25, 0.75, 0.2321], ["Ge", 0.5, 0.0, 0.2321], ["Ge", 0.75, 0.25, 0.2321], ["Ge", 0.5, 0.5, 0.2321], ["Ge", 0.75, 0.75, 0.2321], ["Ge", 0.125, 0.375, 0.1934], ["Ge", 0.375, 0.125, 0.1934], ["Ge", 0.125, 0.875, 0.1934], ["Ge", 0.375, 0.625, 0.1934], ["Ge", 0.625, 0.375, 0.1934], ["Ge", 0.875, 0.125, 0.1934], ["Ge", 0.625, 0.875, 0.1934], ["Ge", 0.875, 0.625, 0.1934], ["Ge", 0.0, 0.25, 0.1547], ["Ge", 0.25, 0.0, 0.1547], ["Ge", 0.0, 0.75, 0.1547], ["Ge", 0.25, 0.5, 0.1547], ["Ge", 0.5, 0.25, 0.1547], ["Ge", 0.75, 0.0, 0.1547], ["Ge", 0.5, 0.75, 0.1547], ["Ge", 0.75, 0.5, 0.1547], ["Ge", 0.125, 0.125, 0.116], ["Ge", 0.375, 0.375, 0.116], ["Ge", 0.125, 0.625, 0.116], ["Ge", 0.375, 0.875, 0.116], ["Ge", 0.625, 0.125, 0.116], ["Ge", 0.875, 0.375, 0.116], ["Ge", 0.625, 0.625, 0.116], ["Ge", 0.875, 0.875, 0.116], ["Ge", 0.0003, 0.9977, 0.0765], ["Ge", 0.2538, 0.2485, 0.077], ["Ge", 0.9972, 0.5025, 0.078], ["Ge", 0.2521, 0.7486, 0.0772], ["Ge", 0.4989, 0.996, 0.077], ["Ge", 0.7509, 0.2525, 0.0772], ["Ge", 0.5009, 0.4997, 0.075], ["Ge", 0.7485, 0.7505, 0.0754], ["Ge", 0.127, 0.3795, 0.0415], ["Ge", 0.3756, 0.12, 0.0376], ["Ge", 0.1219, 0.8662, 0.0385], ["Ge", 0.3795, 0.6323, 0.0365], ["Ge", 0.6268, 0.371, 0.0353], ["Ge", 0.8711, 0.1222, 0.0387], ["Ge", 0.6145, 0.8682, 0.0361], ["Ge", 0.8776, 0.6252, 0.0371], ["Ge", 0.989, 0.2665, 0.0033], ["Ge", 0.2665, 0.9702, 0.0006], ["Ge", 0.0198, 0.7252, 0.9958], ["Ge", 0.2254, 0.5226, 0.0009], ["Ge", 0.5434, 0.1995, 0.9998], ["Ge", 0.7052, 0.0367, 0.0027], ["Ge", 0.4803, 0.7695, 0.9875], ["Ge", 0.7759, 0.4804, 0.9964], ["N", 0.9871, 0.8917, 0.5089], ["Sr", 0.4293, 0.5366, 0.7648], ["Sr", 0.8057, 0.4295, 0.4666], ["Al", 0.0801, 0.5623, 0.746], ["Sr", 0.7872, 0.5644, 0.7461], ["O", 0.7479, 0.2784, 0.4274], ["Sr", 0.1903, 0.9976, 0.5479], ["Sr", 0.3044, 0.8271, 0.7696], ["O", 0.5922, 0.4861, 0.4743], ["O", 0.7002, 0.7275, 0.429], ["Sr", 0.9053, 0.5906, 0.8467], ["Al", 0.2511, 0.295, 0.7559], ["O", 0.9331, 0.2251, 0.8111], ["Sr", 0.4729, 0.6998, 0.8765], ["Sr", 0.5104, 0.6792, 0.4538], ["O", 0.2874, 0.872, 0.4989], ["Sr", 0.2206, 0.6206, 0.5979], ["Al", 0.0065, 0.2624, 0.5296], ["Sr", 0.5095, 0.478, 0.9471], ["O", 0.3353, 0.7914, 0.4229], ["O", 0.1381, 0.7064, 0.7474], ["O", 0.7563, 0.2341, 0.6613], ["O", 0.2642, 0.1808, 0.5764], ["Sr", 0.9353, 0.3422, 0.9167], ["N", 0.0847, 0.4368, 0.8744], ["Sr", 0.0909, 0.0421, 0.6483], ["Al", 0.7499, 0.5419, 0.5825], ["O", 0.9436, 0.7959, 0.9609], ["O", 0.7408, 0.0066, 0.6966], ["Al", 0.6637, 0.6294, 0.818], ["Al", 0.5387, 0.3329, 0.7184], ["O", 0.2601, 0.7694, 0.8803], ["Sr", 0.0634, 0.3889, 0.8085], ["Sr", 0.3932, 0.0811, 0.7192], ["Sr", 0.7259, 0.2927, 0.7861], ["O", 0.4634, 0.9725, 0.7696], ["Sr", 0.6606, 0.0786, 0.9029], ["O", 0.8626, 0.881, 0.4079], ["O", 0.0447, 0.2245, 0.9605], ["Sr", 0.5998, 0.1638, 0.4618], ["Al", 0.642, 0.3319, 0.6439], ["O", 0.5134, 0.949, 0.8728], ["Sr", 0.2709, 0.991, 0.4437], ["Al", 0.3861, 0.7762, 0.6915], ["Sr", 0.9993, 0.0851, 0.7596], ["O", 0.2973, 0.1625, 0.8867], ["O", 0.8583, 0.2139, 0.7324], ["O", 0.5103, 0.637, 0.8139], ["O", 0.8905, 0.2021, 0.5545], ["O", 0.9707, 0.9144, 0.7169], ["O", 0.679, 0.2719, 0.5136], ["O", 0.176, 0.1783, 0.7331], ["Al", 0.189, 0.2952, 0.6001], ["O", 0.9029, 0.1551, 0.8858], ["O", 0.217, 0.9411, 0.8223], ["Sr", 0.8973, 0.3177, 0.6093], ["O", 0.8969, 0.9365, 0.641], ["O", 0.0161, 0.7781, 0.8428], ["N", 0.7119, 0.4642, 0.6253], ["O", 0.576, 0.2374, 0.6122], ["O", 0.4001, 0.3678, 0.4031], ["Sr", 0.3049, 0.4498, 0.6769], ["N", 0.1809, 0.4373, 0.747], ["Sr", 0.9736, 0.0081, 0.942], ["Al", 0.5893, 0.4081, 0.5153], ["O", 0.7015, 0.1324, 0.836], ["Sr", 0.8834, 0.5992, 0.6534], ["Sr", 0.7734, 0.8706, 0.4767], ["O", 0.1076, 0.6063, 0.5394], ["N", 0.1355, 0.6448, 0.4141], ["O", 0.2952, 0.4433, 0.9656], ["O", 0.091, 0.3486, 0.5627], ["Al", 0.855, 0.1316, 0.8406], ["O", 0.3925, 0.3105, 0.7342], ["O", 0.7021, 0.6858, 0.8619], ["O", 0.5536, 0.845, 0.4951], ["O", 0.4518, 0.353, 0.5294], ["Sr", 0.6156, 0.8521, 0.7327], ["O", 0.256, 0.261, 0.8039], ["Sr", 0.9611, 0.804, 0.5867], ["O", 0.7818, 0.7551, 0.6921], ["Sr", 0.476, 0.4445, 0.5897], ["O", 0.0487, 0.6736, 0.629], ["O", 0.9101, 0.9899, 0.8226], ["O", 0.0771, 0.1483, 0.5054], ["O", 0.0751, 0.9484, 0.8843], ["Al", 0.8502, 0.8981, 0.686], ["O", 0.0346, 0.0167, 0.4385], ["N", 0.0882, 0.2603, 0.6392], ["N", 0.1227, 0.6189, 0.9779], ["O", 0.646, 0.5113, 0.5479], ["Al", 0.7682, 0.1489, 0.5303], ["N", 0.5361, 0.7023, 0.9482], ["O", 0.2582, 0.2057, 0.4335], ["O", 0.9366, 0.4965, 0.4254], ["O", 0.1606, 0.9021, 0.6048], ["Sr", 0.9597, 0.7898, 0.7755], ["O", 0.8978, 0.5043, 0.5731], ["Sr", 0.5902, 0.7717, 0.5574], ["O", 0.8251, 0.0815, 0.4887], ["O", 0.5065, 0.2341, 0.9542], ["Al", 0.7454, 0.1605, 0.7043], ["O", 0.6097, 0.4365, 0.7454], ["O", 0.4332, 0.935, 0.5587], ["Sr", 0.1266, 0.7329, 0.4872], ["Sr", 0.2837, 0.2641, 0.4996], ["Al", 0.9415, 0.9042, 0.8621], ["Al", 0.1565, 0.846, 0.8554], ["Sr", 0.4864, 0.1515, 0.5604], ["Al", 0.9798, 0.0369, 0.4861], ["Sr", 0.1167, 0.7664, 0.6842], ["O", 0.7442, 0.4977, 0.811], ["Sr", 0.7099, 0.0525, 0.6232], ["Sr", 0.3669, 0.8622, 0.6159], ["O", 0.8809, 0.3669, 0.9851], ["O", 0.3987, 0.5103, 0.8943], ["Sr", 0.7487, 0.7454, 0.9304], ["Sr", 0.2684, 0.2313, 0.9501], ["O", 0.7503, 0.6954, 0.5949], ["O", 0.4553, 0.6709, 0.5962], ["O", 0.4171, 0.0788, 0.4939], ["O", 0.7331, 0.7361, 0.7858], ["Sr", 0.12, 0.1313, 0.8526], ["O", 0.9748, 0.3946, 0.5067], ["O", 0.1962, 0.0315, 0.962], ["Sr", 0.0256, 0.3224, 0.7025], ["O", 0.6883, 0.0501, 0.5569], ["Sr", 0.6791, 0.8962, 0.833], ["O", 0.3106, 0.6698, 0.6652], ["O", 0.7518, 0.0084, 0.9582], ["Sr", 0.5978, 0.6605, 0.6477], ["O", 0.6063, 0.1955, 0.7231], ["Sr", 0.4065, 0.0636, 0.8262], ["O", 0.9787, 0.5383, 0.7089], ["O", 0.7408, 0.5188, 0.9516], ["O", 0.2878, 0.8954, 0.7008], ["O", 0.5057, 0.8443, 0.6681], ["Sr", 0.2051, 0.5865, 0.9131], ["Al", 0.4285, 0.9286, 0.5103], ["Sr", 0.3336, 0.9501, 0.913], ["N", 0.3816, 0.8893, 0.9786], ["Sr", 0.312, 0.3606, 0.8614], ["O", 0.524, 0.3839, 0.6732], ["O", 0.2773, 0.4192, 0.6126], ["O", 0.815, 0.9043, 0.8877], ["Al", 0.0187, 0.4842, 0.5442], ["O", 0.6212, 0.1157, 0.3966], ["O", 0.9772, 0.5694, 0.7837], ["O", 0.4465, 0.7129, 0.7308]]}, "definitions": "The barrier for holes is the channel's valence edge less the insulator's, and that for electrons is the insulator's conduction edge less the channel's. By our own rule, the glass's valence edge passes over one filled level for every 20 anions, which in oxides usually puts it 0.2 to 0.7 eV under the highest, and with nitrogen can put it further. Its conduction edge passes over up to as many empty levels that are spread over fewer than ten atoms.", "run_times": ["r²SCAN and HSE06 on the channel's crystal in our DFT code (8 atoms): 44 s on 16 vCPUs (Intel Xeon).", "melt, quench and vibrations of the glass with PET-MAD, 6 runs (111 atoms): 1,860 to 1,926 s each on 4 vCPUs (AMD EPYC).", "r²SCAN relaxation of the glass in our DFT code, 6 runs (111 atoms): 168 to 1,199 s each on 16 vCPUs (Intel Xeon).", "levels of the glass in our DFT code, once with HSE06 and twice with dielectric-dependent PBE0, 6 runs (111 atoms): 402 to 811 s each on 16 vCPUs (Intel Xeon).", "melt and quench of the insulator on the channel with PET-MAD, 10 runs (237 atoms): 472 to 1,606 s each on 16 vCPUs (AMD EPYC, Intel Xeon).", "r²SCAN relaxation of the stack in our DFT code, 10 runs (237 atoms): 484 to 1,150 s each on 16 vCPUs (AMD EPYC, Intel Xeon)."]}